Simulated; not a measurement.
{"formula": "Y2GaGe", "space_group": "P2_1/m", "property": "plasma frequency and Fermi velocity", "method": {"name": "r²SCAN", "program": "The DFT code and BoltzTraP2 26.3.1", "known_error": "In our tests on 28 metals, its plasma frequencies missed the measured ones by 13% in the median and were mostly too high, most of all in the magnets Fe and FeSn, at 1.7 and 2.6 times the measured."}, "notes": ["BoltzTraP2 interpolated the bands from 3280 irreducible k-points. The sums over the Fermi surface are at 300 K, without spin–orbit coupling. The plasma frequency is Drude's, unscreened. All electrons are taken to have one mean free path λ, which isn't calculated. Correlations that make electrons heavier are left out.", "These are the figures of the magnetic order that is given, and can change much with that order."], "structure": {"cell": {"a": 5.813, "b": 3.983, "c": 8.434, "beta": 107.99}, "sites": [["Y", "2e", 0.2079, 0.25, 0.428], ["Y", "2e", 0.7125, 0.25, 0.9314], ["Ga", "2e", 0.6323, 0.25, 0.2888], ["Ge", "2e", 0.136, 0.25, 0.7892]], "relaxed_in": "r²SCAN", "starting_structure": "a calculated one from the Open Quantum Materials Database"}, "values": {"plasma_frequency_eV": 2.5, "rms_fermi_velocity_1e5_m_per_s": 4.02, "resistivity_times_mean_free_path_1e-16_ohm_m2": 33.8, "lowest_plasma_frequency_eV": 1.05, "highest_plasma_frequency_eV": 3.96, "resistivity_times_mean_free_path_along_best_axis_1e-16_ohm_m2": 13.8, "resistivity_times_mean_free_path_along_worst_axis_1e-16_ohm_m2": 144}, "ground_state": {"method": "r²SCAN", "program": "dft", "energy_above_hull_meV_per_atom": 0, "magnetic_order": "antiferromagnetic"}, "notes_on_the_results": {"notes": ["The plasma frequency is 3.96 eV along b, 1.37 at 19° from the normal to the ab plane and 1.05 at 19° from a, with a root mean square of 2.50. On their own k-mesh, these sums have 0.34 states per eV and atom at the Fermi level.", "The resistivity times λ is 13.8 × 10⁻¹⁶ Ω m² along b, 105 at 18° from the normal to the ab plane and 144 at 18° from a, with a harmonic mean of 33.8.", "The remaining notes are on the crystal's structure and ground state.", "Each spin is spread over several atoms or lies between them. The spin density's absolute value adds up to 0.62 μB per formula unit, and the moments within atomic spheres, without their signs, to 0.23. The state that counts as parallel spins has a net moment of 0.45 μB per formula unit. DFT often gives a metal weak moments that the real one lacks, so this one's may not be real."]}, "run_times": {"this_property": ["r²SCAN single point with band energies (16 atoms, 270 k-points, bands at 63 k-points, spin-polarised): 4.9 min on 4 vCPUs (Intel Xeon).", "r²SCAN single point with band energies, 13 runs (16 atoms, 270 k-points, spin-polarised): from 1.8 min (bands at 578 k-points) to 12 min (bands at 656 k-points) on 16 vCPUs (Intel Xeon), summing to 52 min.", "BoltzTraP2, band interpolation and Boltzmann transport, 4 runs (16 atoms, 20 bands): from 6 s (63 irreducible k-points) to 13 s (1,156 irreducible k-points) on 4 vCPUs (AMD EPYC), summing to 34 s.", "BoltzTraP2, band interpolation and Boltzmann transport (16 atoms, 20 bands, 3,280 irreducible k-points): 34 s on 32 vCPUs (AMD EPYC).", "Together these used 14 vCPU-hours."]}}